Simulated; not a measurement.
{"film": "amorphous In–Ga–Zn oxide (In:Ga:Zn = 1:2:1)", "defect": "one N in place of an O", "series": "N atoms in place of O in amorphous In–Ga–Zn oxide (In:Ga:Zn = 1:2:1), from site to site", "method": "Plane-wave PAW DFT in our DFT code, at the one k-point (¼, ¼, ¼) and at the film's own fixed lattice. r²SCAN found the structures, with the middle of a smooth cutoff at 330 eV in the searches and then at 540 eV. HSE06, DD-PBE0 and HISS are single points at those structures, at 510 eV. DD-PBE0 has 1/ε∞ = 0.287 of exact exchange, by the film's calculated ε∞, and HISS is a double range-separated hybrid. An even number of electrons was relaxed without spin, and then tested for a lower magnetic state in r²SCAN, but not in the hybrids. \"HSE06, relaxed\" is no single point, but has each structure converged again in HSE06. At each charge DFT relaxed starting structures about the site. Where a first round of those gave a form of the wanted sort, with an even number of electrons, a learned potential proposed more. The lowest form of that sort was taken, which needn't be the lowest in the cell. Where hops were searched, it then settled, step by step, into any lower minimum that it reaches with its charge kept, either over less than 0.2 eV or, if that minimum is no hop away, by a way no higher than its lowest hop. The film wasn't annealed about it. At −1 it's the ion N³⁻ at the chosen O's site, or within 2.5 Å of it. At 0 that N has one hole, and at +1 it's bonded to a neighbouring O, wherever the two then lie. A lone N with two holes, or one that is bonded to several O, wasn't searched. A single hole counts as trapped if two atoms have at least 0.45 of its spin in r²SCAN, by Hirshfeld's moments. r²SCAN tends to spread a hole, and to distort the film too little about it. It may find none where a hybrid would, and the hybrids' single points may bind one too weakly. That, or a missed form, would make the correlation energy U too low. A formation energy has the Fermi level at the same method's conduction edge, counts N from ½N₂ and O from ½O₂ at rest, and has Kumagai and Oba's correction for a charge's images. A level (q/q′) is the Fermi level at which those charges' lowest forms tie. Unless they say otherwise, levels are counted from the same method's conduction edge in the perfect cell, with its atoms at rest, so a positive one is in the band. The valence edge is that cell's highest filled level, and a level under it means that the holes would rather be in the band. Two charges' forms may lie at different places, and what is calculated from both then includes the energy of that move. The edges are from a 2×2×2 mesh through Γ. Electrons that spread over more than a quarter of the atoms are the band's, and give no value. Atoms' charges and spins, lengths and harmonic wavenumbers are r²SCAN's, the last with all but the defect's own atoms held. A free energy adds the ideal gases, those atoms' modes and an O₂'s spin states, less the chosen O's three modes for each O of the film that those atoms include or replace, and no other change in the film's vibrations or edges. To see whether the glass itself had relaxed, each of r²SCAN's forms was undone and relaxed, which can miss a gain. A form one hop away wasn't, and may include one. It's the end of a hop that was recorded, and others may end lower. In, Ga and Zn count as bonded to O, F or N within 2.65, 2.35 and 2.5 Å, and to Cl within 0.35 more. Two anions are bonded within 2.1 Å, or 2.3 with Cl. A metal's count of O leaves out an added O₂. Its bond to O is broken or made if it passes that length by 0.15 Å on both sides. Coordinates are in Å from the middle of the defect's anions, or from the O that has most of a lone hole, as are a form's distances to the chosen site and to other forms. The film's change leaves out any atom that is added or taken out, with its bonds.", "film's_making": "The film is modelled by 8 cubic, periodic and stoichiometric cells of 171 atoms, with no surface and no hydrogen of their own. A learned potential cooled each from a melt, at 10 K/ps from 1,900 to 700 K, at no pressure. r²SCAN relaxed the cells to zero pressure, though a cube keeps a shear stress of about 1 GPa, and aged them: it put a vacancy (neutral, and +2) or a proton at each O, or a hydride beside each metal atom, relaxed, undid that and relaxed again, and kept any form that was over 0.04 eV lower with no O–O or metal–metal bond. A wider search can still find lower ones. A sputtered or ALD film isn't made so, and its structure may differ.", "known_errors": "At 30 sites of ten such defects in three compositions, r²SCAN's search was repeated with up to twice the starts and other random shakes. Of their 55 forms, 51 kept their energy within 0.05 eV. The other four differed by 0.3 to 0.5 eV (20 to 35% of r²SCAN's mean gap), two each way, so a search can miss a lower form. In cells four times as large, relaxed again in r²SCAN at the lower cutoff and with no new search, 55 formation energies moved by 0.13 eV, and 39 levels by 0.12 (root mean squares; both about 9% of that gap). Those of charged added O, of two holes and of two trapped electrons moved by up to 0.5. At the same structures, 16 r²SCAN levels differed in VASP by 0.04 eV, and 47 formation energies by 0.08 (root mean squares; 3 and 6% of that gap). From each method's conduction edge, 27 two-electron levels of added O, and of N, F or Cl in an O's place, lay on average 0.60 eV higher in r²SCAN than in the RPA with G₀W₀'s edge, and 0.42 higher in HSE06 (20 and 14% of G₀W₀'s gap). DD-PBE0's and HISS's differed from the RPA's by 2 and 4% of it (root mean squares).", "lab_check": "No energy or level of this defect in an amorphous film was compared with a measurement, so those and their trends with composition are unchecked. In crystals, the enthalpies of making Zn₃N₂, GaN and InN from their metals' oxides and N₂, with O₂ given off, were compared with measured ones, at 298 K and with r²SCAN's harmonic modes. HSE06's were 8% too low (0.39 eV for each N; a root mean square), which misses our bar of 0.2 eV, DD-PBE0's 8%, r²SCAN's 6% and HISS's 3%. HSE06's changes between metals were off by 22% of the measured changes, within our bar of 50%. In crystalline ZnO, the (0/−1) level's depth under the conduction edge was compared with a measured optical threshold. HSE06's was 45% too shallow (0.95 eV), which misses our bar of 0.3 eV, r²SCAN's 72%, DD-PBE0's 30% and HISS's 27%, though a threshold can overstate a level's depth. There HSE06 puts most of the neutral form's hole on N, as is observed. The level's change between oxides is unchecked. HSE06's gap of amorphous InGaZnO₄ is 21% under measured ones, and DD-PBE0's and HISS's are 8 to 9% over.", "cell": {"atoms": "In18 Ga36 Zn18 O99", "side_Å": 13.02, "film's_density_g/cm³": 5.66}, "site": "cell 6, site 138 (InGa2), an O that was chosen at random, apart from its cell's others", "that_O_in_the_perfect_film": {"its_metals_(and_how_many_O_each_has)": "Ga at 1.82 Å (4 O), Ga at 1.90 Å (4 O), In at 2.20 Å (5 O)", "Bader_charge_e": -1.3, "electron's_potential_energy_over_the_mean_at_O_eV": -0.01, "atoms_within_3.5_Å_of_it_xyz": "O 0.00 0.00 0.00; Ga -0.89 -1.57 -0.25; Ga 1.62 -0.06 1.00; In 0.88 0.74 -1.87; O 2.52 0.59 -0.48; O -2.64 -0.94 0.23; O -0.96 -0.59 2.65; O 0.85 -1.24 -2.49; Ga -2.00 0.89 2.10; O 1.57 1.02 2.46; O -2.01 1.08 -2.15; O -0.44 -3.01 0.78; O 0.42 2.72 -1.59; O -2.53 1.87 0.50; O 2.21 -1.74 1.52; Zn -1.32 2.74 -0.99; Ga -3.08 0.54 -0.74; O -1.47 -2.49 -1.75"}, "cell's_gap_eV": {"r²SCAN": 1.63, "HSE06": 2.75, "DD-PBE0": 3.81, "HISS": 3.72, "HSE06, relaxed": 2.82}, "calculated_static_permittivity_in_the_correction": 12.2, "charges": [{"charge": "+1", "starting_structures": "42", "it_is": "N bonded to an O", "bonds": ["O–N at 1.543 Å"], "its_anions": [{"atom": "O", "its_metals_(and_how_many_O_each_has)": "Ga at 1.89 Å (4 O), Zn at 2.01 Å (5 O), Ga at 2.29 Å (4 O)", "Bader_charge_e": -0.93}, {"atom": "N", "its_metals_(and_how_many_O_each_has)": "Ga at 2.01 Å (4 O), Ga at 2.01 Å (4 O), Ga at 2.02 Å (3 O)", "Bader_charge_e": -0.94}], "from_the_chosen_site_Å": 1.92, "film's_change": {"furthest_move": "O by 1.01 Å", "move_over_0.5_Å": "4 O, 1 Ga, 2 Zn and 1 In", "bonds_broken": "2 In–O, 2 Ga–O and 2 Zn–O", "bonds_made": "1 In–O, 2 Ga–O and 3 Zn–O"}, "atoms_within_3.5_Å_xyz": "O -0.14 -0.30 0.70; N 0.14 0.30 -0.70; Ga -1.33 1.51 -0.02; Ga 2.14 0.48 -0.57; Zn 0.85 0.88 1.98; Ga -0.35 -1.06 -2.10; Ga -0.63 -2.13 0.86; O 0.03 -2.54 -0.90; O -0.59 2.52 1.27; O 2.32 1.53 0.90; O -2.23 -0.57 -1.91; O -2.87 0.80 0.76; O 2.83 -1.20 -0.21; Zn -3.24 -0.94 -0.11; O 1.93 -0.76 2.70", "its_own_atoms'_wavenumbers_cm⁻¹": [791, 635, 555, 522, 314, 231], "formation_energy_eV": {"r²SCAN": 5.53, "HSE06": 5.7, "DD-PBE0": 6.2, "HISS": 6.42, "HSE06, relaxed": 5.72}, "of_which_the_images'_correction_in_r²SCAN_eV": 0.08, "to_add_for_a_free_energy_eV": {"against": "1 bar of N₂ and 0.2 bar of O₂"}}, {"charge": "0", "starting_structures": "7, of which 1 shared their charge with a band, or had no bond to hold it", "its_anions": [{"atom": "N", "its_metals_(and_how_many_O_each_has)": "Ga at 1.86 Å (3 O), Ga at 1.93 Å (3 O), In at 2.20 Å (4 O)", "Bader_charge_e": -1.19, "spin": 0.72}], "atoms_with_at_least_0.1_of_the_hole's_spin": [{"atom": "N", "its_metals_(and_how_many_O_each_has)": "Ga at 1.86 Å (3 O), Ga at 1.93 Å (3 O), In at 2.20 Å (4 O)", "Bader_charge_e": -1.19, "spin": 0.72, "is_the_defect's_own_atom": true}], "from_the_chosen_site_Å": 0.07, "film's_change": {"furthest_move": "O by 0.09 Å"}, "atoms_within_3.5_Å_xyz": "N 0.00 0.00 0.00; Ga -0.93 -1.59 -0.24; Ga 1.59 -0.01 1.09; In 0.85 0.83 -1.84; O 2.49 0.63 -0.43; O 0.78 -1.18 -2.44; O -2.70 -0.95 0.24; O -1.02 -0.53 2.69; O 1.54 1.06 2.56; O -0.51 -3.02 0.83; Ga -2.08 0.97 2.20; O -2.09 1.13 -2.12; O 2.22 -1.68 1.62; Zn -1.37 2.76 -0.95; O -2.56 1.87 0.55; O 0.36 2.81 -1.58; Ga -3.12 0.55 -0.70; O -1.53 -2.53 -1.72", "formation_energy_eV": {"r²SCAN": 4.63, "HSE06": 4.73, "DD-PBE0": 4.75, "HISS": 4.85, "HSE06, relaxed": 4.73}}, {"charge": "−1", "starting_structures": "25", "it_is": "a nitride ion", "its_anions": [{"atom": "N", "its_metals_(and_how_many_O_each_has)": "Ga at 1.89 Å (3 O), Ga at 1.94 Å (3 O), Ga at 2.10 Å (4 O), In at 2.26 Å (4 O)", "Bader_charge_e": -1.58}], "from_the_chosen_site_Å": 0.41, "film's_change": {"furthest_move": "Ga by 0.53 Å", "move_over_0.5_Å": "1 Ga"}, "atoms_within_3.5_Å_xyz": "N 0.00 0.00 0.00; Ga -0.59 -1.71 -0.54; Ga 1.74 -0.22 0.83; Ga -1.32 0.62 1.51; In 0.93 0.63 -1.97; O -0.55 -0.84 2.54; O 2.67 0.44 -0.67; O -2.53 -1.25 -0.33; O -2.32 1.77 0.13; Ga -2.82 0.41 -1.06; O 1.04 -1.37 -2.60; O 1.99 0.82 2.32; Zn -1.12 2.68 -1.28; O -1.73 0.96 -2.48; O -0.16 -3.15 0.53; O 0.65 2.66 -1.82; O 2.47 -1.88 1.31; O -0.82 1.86 2.77", "its_own_atoms'_wavenumbers_cm⁻¹": [655, 536, 506], "highest_filled_Kohn–Sham_level,_where_it's_over_the_valence_edge_and_lies_at_the_defect,_from_the_conduction_edge_eV": {"r²SCAN": -1.33, "HSE06": -2.28, "DD-PBE0": -3.3, "HISS": -3.1, "HSE06, relaxed": -2.34}, "formation_energy_eV": {"r²SCAN": 3.87, "HSE06": 3.67, "DD-PBE0": 3.26, "HISS": 3.54, "HSE06, relaxed": 3.62}, "of_which_the_images'_correction_in_r²SCAN_eV": 0.12, "to_add_for_a_free_energy_eV": {"against": "1 bar of N₂ and 0.2 bar of O₂", "100 °C": -0.06}}], "between_the_charges'_forms_in_r²SCAN_Å": {"+1 and 0": 2.0, "+1 and −1": 1.7, "0 and −1": 0.5}, "levels_from_the_conduction_edge_eV": {"(+1/−1)": {"r²SCAN": -0.83, "HSE06": -1.02, "DD-PBE0": -1.47, "HISS": -1.44, "HSE06, relaxed": -1.05}, "(+1/0)": {"r²SCAN": -0.9, "HSE06": -0.97, "DD-PBE0": -1.45, "HISS": -1.57, "HSE06, relaxed": -0.99}, "(0/−1)": {"r²SCAN": -0.77, "HSE06": -1.07, "DD-PBE0": -1.49, "HISS": -1.3, "HSE06, relaxed": -1.1}}, "those_levels_over_the_valence_edge_eV": {"(+1/−1)": {"r²SCAN": 0.8, "HSE06": 1.73, "DD-PBE0": 2.34, "HISS": 2.28, "HSE06, relaxed": 1.77}, "(+1/0)": {"r²SCAN": 0.74, "HSE06": 1.78, "DD-PBE0": 2.36, "HISS": 2.14, "HSE06, relaxed": 1.83}, "(0/−1)": {"r²SCAN": 0.87, "HSE06": 1.68, "DD-PBE0": 2.33, "HISS": 2.42, "HSE06, relaxed": 1.72}}, "correlation_energy_U,_the_second_electron's_level_less_the_first's_eV": {"r²SCAN": 0.13, "HSE06": -0.1, "DD-PBE0": -0.03, "HISS": 0.27, "HSE06, relaxed": -0.11}, "stablest_of_these_charges_at_the_conduction_edge,_before_any_hop": {"r²SCAN": "−1", "HSE06": "−1", "DD-PBE0": "−1", "HISS": "−1", "HSE06, relaxed": "−1"}, "those_methods_agree_on_it": true, "formation_energy_of_this_site's_bare_vacancy,_before_any_settling_elsewhere,_by_charge_eV": {"+2": {"r²SCAN": 3.4, "HSE06": 3.59, "DD-PBE0": 4.54, "HISS": 4.69, "HSE06, relaxed": 3.65}, "0": {"r²SCAN": 3.82, "HSE06": 3.6, "DD-PBE0": 3.65, "HISS": 3.94, "HSE06, relaxed": 3.6}}, "energy_of_filling_it_from_½N₂,_with_electrons_at_the_conduction_edge_eV": {"from charge 0 to −1": {"r²SCAN": 0.05, "HSE06": 0.07, "DD-PBE0": -0.38, "HISS": -0.39, "HSE06, relaxed": 0.03}, "from charge +2 to −1": {"r²SCAN": 0.47, "HSE06": 0.08, "DD-PBE0": -1.28, "HISS": -1.14, "HSE06, relaxed": -0.03}}, "note_on_the_runs": "A run of rough relaxations has up to four, with the time of all and the steps of the longest.", "run_times": ["rough r²SCAN relaxations of a search, in our DFT code, 35 runs (171 atoms): 138 to 1,712 s each on 4 vCPUs (AMD EPYC, Intel Xeon).", "relaxations with a learned potential, and not DFT, 2 runs (171 atoms): 5 to 7 s each on one shared H100.", "r²SCAN relaxation and single point, in our DFT code, 5 runs (171 atoms): 286 to 893 s each on 8 vCPUs (AMD EPYC, Intel Xeon).", "single points in HSE06, DD-PBE0, HISS, with the search for lower states, in our DFT code, 3 runs (171 atoms): 48 to 101 s each on one H100.", "HSE06 relaxation and single point, in our DFT code, 3 runs (171 atoms): 24 to 67 s each on one H100.", "r²SCAN force constants by finite differences, in our DFT code, 3 runs (171 atoms): 299 to 350 s each on 8 vCPUs (AMD EPYC, Intel Xeon).", "the molecule N₂ in each method, with its modes, in our DFT code (2 atoms): 206 s on 8 vCPUs (AMD EPYC).", "the molecule O₂ in each method, in our DFT code (2 atoms): 88 s on one H200.", "rough r²SCAN relaxations of a search, in our DFT code (171 atoms): 49 s on 8 vCPUs (AMD EPYC).", "single points in HSE06, DD-PBE0, HISS, with the search for lower states, in our DFT code (171 atoms): 40 s on one H200.", "HSE06 relaxation and single point, in our DFT code (171 atoms): 26 s on one H200.", "single points in r²SCAN, HSE06, DD-PBE0, HISS, with the search for lower states, in our DFT code (171 atoms): 139 s on one H200.", "single points in HSE06, with the search for lower states, in our DFT code (171 atoms): 38 s on one H200."]}